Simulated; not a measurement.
{"formula": "Sr2RuO5", "space_group": "Pnma", "property": "surface energy and band edges", "of": {"face": "(0 0 1)", "termination": "Sr, with O at 0.08 Å beneath it as cut"}, "method": {"name": "r²SCAN on a slab, with HSE06 for the band edges that are marked so", "program": "dft", "known_error": "Magnets with a gap are untested, and on ten faces of other crystals ionisation energies were on average 0.8 eV too low in r²SCAN and 0.4 eV off in HSE06, and up to 1.7 and 1.1 too low."}, "notes": ["The slab was started in the crystal's magnetic order, and no other was tried at the face.", "The moments are sizes, for each element's outermost atoms, however deep those lie. Each is within a sphere whose radius is about 0.4 of its atom's shortest bond, so a change in that bond at the face changes the value by that alone.", "The cut breaks 20.5 Sr–O (2.47 to 2.75 Å) bonds per nm², for the two new faces together.", "The slab's atoms weren't shaken in DFT, so any distortion that orders the orbitals at the face may have been missed. In our tests with a U on six faces whose ions have a choice of orbitals, shaking lowered two surface energies, by 12 and 23%.", "The slab is bare and stoichiometric. A learned potential (PET-OMat) chose its cut and starting positions, from which r²SCAN relaxed it, with its middle held. A reconstruction may have been missed.", "The remaining notes are on the crystal's structure and ground state.", "r²SCAN can choose the wrong magnetic order, or give one to a crystal that really has none."], "caution": "The crystal's structure or ground state is in some doubt; see the notes after the results.", "structure": {"cell": {"a": 7.058, "b": 5.542, "c": 10.857}, "sites": [["Sr", "4c", 0.0351, 0.25, 0.2062], ["Sr", "4c", 0.3136, 0.25, 0.9167], ["Ru", "4c", 0.3091, 0.25, 0.5638], ["O", "4a", 0, 0, 0], ["O", "4c", 0.2266, 0.25, 0.3971], ["O", "4c", 0.4657, 0.25, 0.6987], ["O", "8d", 0.1504, 0.0056, 0.6144]], "relaxed_in": "r²SCAN", "starting_structure": "a calculated one from the Alexandria database", "slab": {"atoms": 128, "thickness_A": 21.7, "surface_cell": {"a": 7.06, "b": 11.08, "gamma": 89.8}}}, "values": {"surface_energy_J_per_m2": 0.55, "ionisation_energy_eV": 3.46, "electron_affinity_eV": 3.2, "ionisation_energy_hse06_eV": 4.43, "electron_affinity_hse06_eV": 2.89, "gap_at_face_eV": 0.26, "tensile_surface_stress_averaged_over_directions_N_per_m": 0.1, "outer_atoms_move_out_from_slab_middle_A": {"Sr": -0.22}, "moment_within_spheres_of_topmost_atoms_μB": {"Ru": 0.93}, "their_moment_within_spheres_in_the_crystal_μB": {"Ru": 0.93}}, "ground_state": {"method": "r²SCAN", "program": "dft", "energy_above_hull_meV_per_atom": 14, "magnetic_order": "antiferromagnetic"}, "notes_on_the_results": {"notes": ["The remaining notes are on the crystal's structure and ground state.", "In its magnetic order, a distortion shifts atoms by up to 0.01 Å, which is averaged out in the structure that is given.", "Without a U, the gap in r²SCAN of a compound with moments on an open d shell can be several times too narrow.", "The ground state leaves out spin–orbit coupling, which is strong on Ru, and can change or remove the moments, and with them the order and any gap."]}, "run_times": {"this_property": ["The learned potential PET-OMat, first guess at the structure, which DFT may not use (64 atoms): 16 s on 4 vCPUs (AMD EPYC).", "The learned potential PET-OMat, screening and relaxations of candidate slabs, 5 runs: from 11 s (at most 96 atoms) to 13 min (at most 200 atoms, 7 faces) on 16 vCPUs, summing to 23 min.", "r²SCAN relaxation in a fixed cell, 7 runs (spin-polarised, cell with vacuum): from 2.7 min (64 atoms, 8 k-points, 7 steps) to 16 min (192 atoms, 12 k-points, 12 steps) on 16 vCPUs, summing to 56 min.", "r²SCAN relaxation in a fixed cell (192 atoms, 16 k-points, spin-polarised, cell with vacuum, 8 steps): 11 min on 32 vCPUs (AMD EPYC).", "r²SCAN single point, 11 runs (spin-polarised): from 32 s (64 atoms, 6 k-points, cell with vacuum) to 17 min (128 atoms, 25 k-points, cell with vacuum) on 16 vCPUs, summing to 62 min.", "r²SCAN single point (192 atoms, 25 k-points, spin-polarised, cell with vacuum): 12 min on 32 vCPUs (Intel Xeon).", "r²SCAN single point with band energies, 4 runs (spin-polarised): from 31 s (64 atoms, 12 k-points, bands at 1 k-point) to 20 min (192 atoms, 25 k-points, bands at 14 k-points, cell with vacuum) on 16 vCPUs, summing to 30 min.", "r²SCAN single point with band energies (192 atoms, 25 k-points, bands at 12 k-points, spin-polarised, cell with vacuum): 22 min on 32 vCPUs (Intel Xeon).", "HSE06 single point with band energies (64 atoms, 6 k-points, bands at 3 k-points, spin-polarised): 1.9 min on 32 vCPUs (AMD EPYC).", "HSE06 single point, out of memory (128 atoms, 4 k-points, spin-polarised, cell with vacuum): 2.0 min on 16 vCPUs (Intel Xeon).", "HSE06 single point (64 atoms, 6 k-points, spin-polarised, cell with vacuum): 9.3 min on 16 vCPUs (Intel Xeon).", "HSE06 single point (128 atoms, 4 k-points, spin-polarised, cell with vacuum): 12 min on 32 vCPUs (AMD EPYC).", "Together these used 80 vCPU-hours.", "These runs were for 3 cuts of its faces together."]}}